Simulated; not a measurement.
{"formula": "CeThO4", "space_group": "P4/mmm", "property": "band gap", "method": {"name": "HSE06, without phonons or spin–orbit coupling, but for the values that name the coupling", "program": "dft", "known_error": "In our three tests on gaps that end in an empty f level, HSE06 without spin–orbit coupling lay 0 to 1.1 eV above the measured optical gap."}, "notes": ["The change that spin–orbit coupling makes to the gap is from HSE06 made self-consistent with it."], "values": {"band_gap_eV": 3.25, "gap_type": "indirect", "valence_top_at": "X", "conduction_bottom_at": "A", "least_direct_gap_eV": 3.37, "least_direct_gap_at": "X", "band_gap_with_spin_orbit_eV": 3.12, "least_direct_gap_with_spin_orbit_eV": 3.25}, "structure": {"cell": {"a": 3.906, "c": 5.522}, "sites": [["Ce", "1a", 0, 0, 0], ["Th", "1d", 0.5, 0.5, 0.5], ["O", "4i", 0, 0.5, 0.2456]], "relaxed_in": "r²SCAN", "starting_structure": "a calculated one from the Materials Project"}, "ground_state": {"method": "r²SCAN", "program": "dft", "energy_above_hull_meV_per_atom": 9, "band_gap_eV": 1.94, "band_gap_with_spin_orbit_eV": 1.81, "magnetic_order": "none"}, "run_times": {"this_property": ["HSE06 single point with band energies, 2 runs (6 atoms): 17 s (75 k-points, bands at 2 k-points) and 59 s (108 k-points, bands at 6 k-points) on 16 vCPUs (Intel Xeon).", "HSE06+SOC single point with band energies (6 atoms, 75 k-points, bands at 2 k-points): 72 s on 16 vCPUs (Intel Xeon).", "Together these used 39 vCPU-minutes."]}}